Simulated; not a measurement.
{"series": "Guests making the same hops into vacancies of amorphous Zr₄₁Si₁₁N₄₈, in which only the guest changes", "guest": "Ge", "host": "amorphous Zr₄₁Si₁₁N₄₈", "what": "One Ge atom on a site of Zr, hopping into a vacancy of that site's element beside it. A real glass needn't diffuse by vacancies, which can close up, above all when it's warm.", "method": "Plane-wave PAW DFT in our DFT code, in neutral cells at the host's own lattice, with a Gaussian smearing of 0.1 eV and no vibrational terms. r²SCAN relaxed the atoms to about 0.025 eV/Å, and ran climbing-image elastic bands to 0.06, at the one k-point (¼, ¼, ¼) and without the program's default test that a top has only one unstable direction. Its energies are single points with a search for lower electronic states, on a shifted 2×2×2 mesh, with a smooth cutoff centred on 510 eV, and are extrapolated to no smearing. PBEsol and RPBE have the same structures, scaled to the host's volume in that functional, with no relaxation or search of their own, so a very low barrier can come out negative. They start from r²SCAN's state, or for a foreign guest from V to Ni afresh, with a moment on it.", "search": "The learned potential PET-MAD-S 1.6 tried 24 random vacancies, each with up to three of its nearest like atoms. 19 stayed open at both ends of a hop with a barrier, and each took its easiest such hop. r²SCAN ran 11 of them for the host's own atom, and these are among those that it confirmed. So they aren't a fair sample of all its sites, and probably favour that atom over a guest. A guest starts from that atom's band. The potential also relaxed three bowed paths for it, and r²SCAN ran the lowest that went another way, if that was about as low. Other neighbours' hops, and the vacancy's way back round the guest, weren't tried.", "definitions": "The substitution energy is that of exchanging a host atom for the guest, with both elements as reservoirs. It and the binding count from any lower state to which the host relaxed once its atom was put back (host_settled_by_eV). A vacancy's formation energy is against its own element too. The binding is positive where the guest makes the vacancy cheaper to form. The barrier is the path's top over its start. The activation over the host's own atom is the guest's barrier, less that atom's on the same hop and less the binding. An element's reference is its crystal, relaxed in each functional: diamond-type Ge; hexagonal close-packed Zr. A rate is (kT/h) exp(−barrier/kT), with that prefactor assumed, for a guest that is already at the start. It ignores the hop back, and so is no rate of diffusion. Neighbours lie within 0.45 Å of the sum of the two covalent radii. Charges and volumes are Bader's, and are null where the program warned of unstable basins at or beside the guest, and for Be, whose charges proved erratic. Moments are Hirshfeld's, and in a host that is otherwise no magnet a small one on the cell alone may be an artefact. atoms_near lists those within 3.6 Å of the guest, by their x, y and z from it in Å. band is at the one k-point, and gives each image's distance of the guest from its start in Å, and its energy in eV. Of the other bands, an unfinished one was usually stopped as too high, so its top is no saddle, and one to no well ends under 0.05 eV below its top. band's_warnings are the program's own codes. estimated_change_at_a_relaxed_volume_eV comes from the pressures and the bulk modulus, and isn't included in any value.", "lab_check": "This sort of host hasn't been checked. In metallic glasses, changes between guests in the main method's mean activation over the host's own atom missed those in measured activation energies of diffusion by 105% of their size.", "known_errors": "Sites differ, and one guest's barriers in one host scatter by a median 60% of their mean. A missed path leaves a barrier too high. Twice as many bowed paths from another seed moved 48 barriers by a mean of 0.000 eV (0.0% of their mean size). Going from the one k-point to the mesh moved 1309 barriers of voids and vacancies by a mean of 0.05 eV (5% of their mean size), and a 3×3×3 mesh then moved 16 voids' barriers by a mean of 0.02 eV (1% of their mean size). VASP's r²SCAN, on the same structures, differed from 23 barriers by a mean of 0.005 eV (0.5% of their mean size). The test of a top's order left 13 voids' barriers unchanged, 12 of them in metallic glasses. Three more, in trial cells of nitrides, gave no comparison, as the repeat found a lower start. No larger cell was tried.", "the_host": {"cells": "3 periodic cells with no surface, chosen from four or five for a low energy and no strong Bragg peak, though so small a cell can be partly ordered or demixed. Learned potentials quenched them from the melt (NEP89, under 1 GPa, at about 100 and 500 K/ps; PET-MAD-S 1.6 at about 200 K/ps), with springs to keep hot anions from pairing. The learned PET-MAD-S 1.6 annealed each briefly and kept whichever of 430 or more local disturbances, swaps of unlike atoms among them, lowered it, and r²SCAN relaxed it to about zero stress. Such a glass can still settle further, and a deposited film can be more porous, less pure or crystalline.", "atoms_in_a_cell": {"N": 54, "Si": 12, "Zr": 46}, "in_r²SCAN_without_spin": {"density_g_cm3": 5.44, "one_cell's_rough_bulk_modulus_GPa": 140, "states_at_the_Fermi_level_per_eV_and_atom": 0.15}}, "over_the_hops": {"on_Zr_sites": {"substitution_energy_eV": {"count": 4, "mean": {"r²SCAN": 4.31, "PBEsol": 4.08, "RPBE": 4.03}, "r²SCAN's_range": [4.82], "r²SCAN's_standard_error": 0.3, "methods'_agreement_beyond_0.05_eV": {"on_each_member's_sign": {"agree": 4, "disagree": 0}, "on_each_pair's_order": {"agree": 5, "disagree": 0, "too_close_to_tell": 1}}}, "binding_to_the_vacancy_eV": {"count": 3, "mean": {"PBEsol": 0.39, "RPBE": 0.38}, "r²SCAN's_range": [1.06], "r²SCAN's_standard_error": 0.33, "methods'_agreement_beyond_0.05_eV": {"on_each_member's_sign": {"agree": 2, "disagree": 0, "too_close_to_tell": 1}, "on_each_pair's_order": {"agree": 3, "disagree": 0}}}, "barrier_eV": {"count": 4, "mean": {"r²SCAN": 1.15, "PBEsol": 1.09, "RPBE": 1.03}, "r²SCAN's_range": [0.24], "r²SCAN's_standard_error": 0.38, "methods'_agreement_beyond_0.05_eV": {"on_each_member's_sign": {"agree": 4, "disagree": 0}, "on_each_pair's_order": {"agree": 6, "disagree": 0}}}, "activation_over_the_host's_own_atom_eV": {"count": 3, "mean": {"r²SCAN": -1.27, "PBEsol": -1.32, "RPBE": -1.25}, "r²SCAN's_standard_error": 0.11, "methods'_agreement_beyond_0.05_eV": {"on_each_member's_sign": {"agree": 3, "disagree": 0}, "on_each_pair's_order": {"agree": 2, "disagree": 1}}}}}, "hops": [{"hop": 1, "cell": 1, "between_sites_of": "Zr", "doubts": ["Some of these results are doubtful; see the notes after them."], "barrier_eV": {"r²SCAN": 1.04, "PBEsol": 1.04, "RPBE": 0.87}, "end_over_start_eV": {"r²SCAN": 0.68, "PBEsol": 0.67, "RPBE": 0.57}, "binding_to_the_vacancy_eV": {"RPBE": -0.02}, "activation_over_the_host's_own_atom_eV": {"PBEsol": -1.66, "RPBE": -1.62}, "barrier_of_the_host's_own_atom_eV": {"r²SCAN": 2.61, "PBEsol": 2.78, "RPBE": 2.51}, "vacancy's_formation_energy_with_no_guest_eV": {"r²SCAN": 1.91, "PBEsol": 2.04, "RPBE": 1.53}, "log10_of_the_hop's_rate_per_s": {"100 °C": {"r²SCAN": -1.2, "PBEsol": -1.1, "RPBE": 1.2, "spread": 2.4}, "400 °C": {"r²SCAN": 5.3, "PBEsol": 5.4, "RPBE": 6.6, "spread": 1.3}}, "in_r²SCAN": {"with_no_vacancy": {"distance_from_the_site_Å": 0.4, "neighbours": {"N": {"count": 3, "shortest_Å": 1.89, "mean_Å": 1.91}, "Si": {"count": 1, "shortest_Å": 2.36, "mean_Å": 2.36}, "Zr": {"count": 3, "shortest_Å": 2.9, "mean_Å": 3.09}}, "charge_e": 1.17, "volume_Å³": 12.5, "moment_μB": 0.0}, "at_the_start": {"neighbours": {"N": {"count": 3, "shortest_Å": 1.86, "mean_Å": 1.91}, "Si": {"count": 1, "shortest_Å": 2.37, "mean_Å": 2.37}, "Zr": {"count": 3, "shortest_Å": 2.92, "mean_Å": 3.2}}, "charge_e": 1.22, "volume_Å³": 13.2, "moment_μB": 0.0, "atoms_near": "N 1.08 1.42 -0.53; N 1.04 -1.61 -0.19; N -0.50 -0.24 1.86; Si -1.97 -0.89 -0.98; Zr -0.03 -2.53 1.46; N -2.55 1.81 0.53; Zr -0.08 -2.79 -1.73; Zr -1.73 1.66 2.40; Zr 2.23 1.27 -2.29; Zr -1.16 0.33 -3.32; Zr 2.19 2.74 0.62"}, "at_the_top": {"neighbours": {"N": {"count": 1, "shortest_Å": 1.88, "mean_Å": 1.88}, "Si": {"count": 1, "shortest_Å": 2.51, "mean_Å": 2.51}, "Zr": {"count": 2, "shortest_Å": 2.78, "mean_Å": 3.0}}, "charge_e": 0.52, "volume_Å³": 19.3, "moment_μB": 0.0, "atoms_near": "N 1.46 0.68 -0.97; N -0.26 -1.37 2.00; Si -1.33 -1.88 -1.00; N -2.60 0.43 0.73; Zr -1.28 0.64 2.39; Zr 2.73 1.63 0.42; N 1.57 -2.79 -0.33; Zr -3.17 0.28 -1.25; Si -0.33 3.13 1.42; Zr -0.67 -0.63 -3.37; Zr 0.34 -3.30 1.26"}, "moving_most_across_the_top": "N, 2.7 Å from the guest", "at_the_end": {"neighbours": {"N": {"count": 2, "shortest_Å": 1.92, "mean_Å": 1.99}, "Zr": {"count": 3, "shortest_Å": 2.87, "mean_Å": 3.13}}, "charge_e": 0.52, "volume_Å³": 19.7, "moment_μB": 0.0}, "jump_Å": 2.84, "neighbours_left_behind": 6, "other_atoms_that_moved_over_1_Å": [], "band": [[0.0, 0.0], [0.9, 0.47], [1.2, 0.73], [1.1, 1.04], [1.4, 1.0], [2.3, 0.79], [2.9, 0.7], [2.8, 0.69]], "band's_warnings": ["neb_end_point"], "moved_with_spin": false, "estimated_change_at_a_relaxed_volume_eV": {"barrier": 0.01}}, "notes_on_the_results": {"doubts": ["The motion across the top is chiefly that of other atoms, so the barrier of the hopping atom's own step may differ."]}}, {"hop": 2, "cell": 2, "between_sites_of": "Zr", "no_binding": "The guest's places with and without the vacancy are 1.2 Å apart, so the difference between two sites might count as binding.", "barrier_eV": {"r²SCAN": 1.24, "PBEsol": 1.22, "RPBE": 1.2}, "end_over_start_eV": {"r²SCAN": 1.11, "PBEsol": 1.17, "RPBE": 1.14}, "substitution_energy_eV": {"r²SCAN": 4.82, "PBEsol": 4.53, "RPBE": 4.58}, "barrier_of_the_host's_own_atom_eV": {"r²SCAN": 2.05, "PBEsol": 2.2, "RPBE": 1.78}, "vacancy's_formation_energy_with_no_guest_eV": {"r²SCAN": 2.21, "PBEsol": 2.77, "RPBE": 2.02}, "log10_of_the_hop's_rate_per_s": {"100 °C": {"r²SCAN": -3.9, "PBEsol": -3.6, "RPBE": -3.3, "spread": 0.6}, "400 °C": {"r²SCAN": 3.9, "PBEsol": 4.0, "RPBE": 4.2, "spread": 0.3}}, "in_r²SCAN": {"with_no_vacancy": {"distance_from_the_site_Å": 0.3, "neighbours": {"N": {"count": 4, "shortest_Å": 1.91, "mean_Å": 1.94}, "Zr": {"count": 6, "shortest_Å": 2.93, "mean_Å": 3.09}}, "charge_e": 1.95, "volume_Å³": 8.6, "moment_μB": 0.0}, "at_the_start": {"neighbours": {"N": {"count": 3, "shortest_Å": 1.86, "mean_Å": 1.92}, "Si": {"count": 1, "shortest_Å": 2.38, "mean_Å": 2.38}, "Zr": {"count": 5, "shortest_Å": 3.02, "mean_Å": 3.24}}, "charge_e": 1.34, "volume_Å³": 12.7, "moment_μB": 0.0, "atoms_near": "N 0.27 -0.31 1.81; N 1.38 -0.86 -0.94; N -0.71 1.90 0.15; Si -1.71 -0.67 -1.52; Zr -0.42 1.69 2.47; N 2.52 1.26 1.17; N 1.51 1.99 -1.86; Zr -0.63 2.39 -2.08; Zr -2.97 1.25 0.33; Zr 2.44 -0.64 2.11; Zr 0.59 -2.65 -2.02; Zr 1.75 0.24 -3.04"}, "at_the_top": {"neighbours": {"N": {"count": 3, "shortest_Å": 1.81, "mean_Å": 1.82}, "Zr": {"count": 4, "shortest_Å": 2.89, "mean_Å": 3.09}}, "charge_e": 1.92, "volume_Å³": 9.9, "moment_μB": 0.0, "cell's_moment_μB": 0.2, "atoms_near": "N -0.22 1.16 1.37; N -0.95 -1.44 -0.61; N 0.90 0.62 -1.47; N 1.92 -1.23 0.89; Zr 0.14 -1.19 -2.63; Zr 1.98 1.16 1.84; N -0.90 -1.67 2.40; Zr 2.96 0.00 -1.09; N 1.99 -1.76 -1.89; Si -2.30 1.33 -1.98; Zr -0.77 0.31 3.28; Zr -1.74 -2.89 0.88; Zr -2.87 -1.28 -1.55"}, "moving_most_across_the_top": "the guest", "at_the_end": {"neighbours": {"N": {"count": 4, "shortest_Å": 1.85, "mean_Å": 1.89}, "Zr": {"count": 4, "shortest_Å": 2.85, "mean_Å": 3.03}}, "charge_e": 2.02, "volume_Å³": 8.9, "moment_μB": 0.0, "cell's_moment_μB": 0.3}, "jump_Å": 2.1, "neighbours_left_behind": 5, "other_atoms_that_moved_over_1_Å": ["N 1.2"], "band": [[0.0, 0.0], [0.3, 0.1], [0.5, 0.36], [0.7, 0.66], [1.0, 0.44], [1.2, 0.24], [1.5, 0.8], [1.9, 1.34], [2.1, 1.23], [2.1, 1.22]], "moved_with_spin": false, "rise_in_the_cell's_pressure_from_start_to_top_GPa": 0.13, "estimated_change_at_a_relaxed_volume_eV": {"barrier": 0.01}}}, {"hop": 3, "cell": 2, "between_sites_of": "Zr", "barrier_eV": {"r²SCAN": 0.24, "PBEsol": 0.2, "RPBE": 0.19}, "end_over_start_eV": {"r²SCAN": -0.16, "PBEsol": -0.21, "RPBE": -0.11}, "substitution_energy_eV": {"r²SCAN": 4.0, "PBEsol": 4.02, "RPBE": 3.72}, "binding_to_the_vacancy_eV": {"r²SCAN": 1.06, "PBEsol": 0.94, "RPBE": 0.87}, "activation_over_the_host's_own_atom_eV": {"r²SCAN": -1.2, "PBEsol": -1.07}, "barrier_of_the_host's_own_atom_eV": {"r²SCAN": 0.39, "PBEsol": 0.32}, "vacancy's_formation_energy_with_no_guest_eV": {"r²SCAN": 4.47, "PBEsol": 4.95, "RPBE": 3.87}, "log10_of_the_hop's_rate_per_s": {"100 °C": {"r²SCAN": 9.7, "PBEsol": 10.2, "RPBE": 10.3, "spread": 0.6}, "400 °C": {"r²SCAN": 11.4, "PBEsol": 11.7, "RPBE": 11.7, "spread": 0.3}}, "in_r²SCAN": {"with_no_vacancy": {"distance_from_the_site_Å": 0.5, "neighbours": {"N": {"count": 3, "shortest_Å": 1.91, "mean_Å": 1.96}, "Zr": {"count": 6, "shortest_Å": 2.89, "mean_Å": 3.04}}, "charge_e": 1.07, "volume_Å³": 13.8, "moment_μB": 0.0}, "at_the_start": {"neighbours": {"N": {"count": 3, "shortest_Å": 1.88, "mean_Å": 1.99}, "Zr": {"count": 5, "shortest_Å": 2.75, "mean_Å": 3.03}}, "charge_e": 1.01, "volume_Å³": 14.8, "moment_μB": 0.0}, "at_the_top": {"neighbours": {"N": {"count": 2, "shortest_Å": 1.84, "mean_Å": 1.92}, "Zr": {"count": 5, "shortest_Å": 2.71, "mean_Å": 3.07}}, "charge_e": 0.91, "volume_Å³": 16.0, "moment_μB": 0.0}, "moving_most_across_the_top": "the guest", "at_the_end": {"neighbours": {"N": {"count": 3, "shortest_Å": 1.87, "mean_Å": 2.01}, "Zr": {"count": 5, "shortest_Å": 2.69, "mean_Å": 3.09}}, "charge_e": 1.12, "volume_Å³": 14.1, "moment_μB": 0.0}, "jump_Å": 2.4, "neighbours_left_behind": 5, "other_atoms_that_moved_over_1_Å": [], "band": [[0.0, 0.0], [0.3, 0.25], [1.1, -0.17], [1.4, -0.21], [1.8, -0.47], [2.2, 0.19], [2.4, 0.12], [2.4, -0.19]], "band's_warnings": ["neb_end_point"], "other_bands'_tops_eV": ["0.44"], "moved_with_spin": false, "rise_in_the_cell's_pressure_from_start_to_top_GPa": -0.04, "estimated_change_at_a_relaxed_volume_eV": {"barrier": 0.0}}}, {"hop": 4, "cell": 3, "between_sites_of": "Zr", "barrier_eV": {"PBEsol": 1.91, "RPBE": 1.85}, "end_over_start_eV": {"r²SCAN": 0.23, "PBEsol": 0.16, "RPBE": -0.1}, "substitution_energy_eV": {"r²SCAN": 4.81, "PBEsol": 4.36, "RPBE": 4.45}, "binding_to_the_vacancy_eV": {"r²SCAN": 0.38, "PBEsol": 0.32, "RPBE": 0.28}, "activation_over_the_host's_own_atom_eV": {"PBEsol": -1.24, "RPBE": -1.0}, "barrier_of_the_host's_own_atom_eV": {"r²SCAN": 2.83, "PBEsol": 2.83, "RPBE": 2.58}, "vacancy's_formation_energy_with_no_guest_eV": {"r²SCAN": 5.22, "PBEsol": 5.4, "RPBE": 4.23}, "log10_of_the_hop's_rate_per_s": {"100 °C": {"r²SCAN": -15.3, "PBEsol": -12.9, "RPBE": -12.1, "spread": 3.2}, "400 °C": {"r²SCAN": -2.5, "PBEsol": -1.2, "RPBE": -0.7, "spread": 1.8}}, "in_r²SCAN": {"with_no_vacancy": {"distance_from_the_site_Å": 0.3, "neighbours": {"N": {"count": 4, "shortest_Å": 1.86, "mean_Å": 1.91}, "Zr": {"count": 3, "shortest_Å": 3.01, "mean_Å": 3.26}}, "charge_e": 2.01, "volume_Å³": 10.2, "moment_μB": 0.0}, "at_the_start": {"neighbours": {"N": {"count": 4, "shortest_Å": 1.82, "mean_Å": 1.88}, "Zr": {"count": 2, "shortest_Å": 2.98, "mean_Å": 3.18}}, "charge_e": 2.07, "volume_Å³": 9.8, "moment_μB": 0.0, "atoms_near": "N 0.42 1.18 1.33; N -1.69 -0.57 0.58; N 1.15 -1.40 0.52; N 0.51 0.74 -1.69; Zr 1.24 -0.35 2.68; N -1.98 -0.92 -2.42; Zr -3.12 -1.10 -0.72; Zr 3.24 -1.52 -0.13; Zr 0.79 -3.49 0.34"}, "at_the_top": {"neighbours": {"N": {"count": 3, "shortest_Å": 1.78, "mean_Å": 1.84}, "Zr": {"count": 2, "shortest_Å": 3.32, "mean_Å": 3.33}}, "charge_e": 1.93, "volume_Å³": 11.3, "moment_μB": 0.0, "atoms_near": "N 1.02 0.47 1.37; N -1.17 -1.30 0.53; N 0.91 0.28 -1.66; N -1.83 1.84 0.09; N 1.98 -2.34 0.75; Zr -2.54 -1.98 -0.80; N -1.36 -1.76 -2.47; Zr -0.66 0.21 -3.26; Zr 1.94 -1.16 2.55; Zr -0.60 3.47 0.43; Zr 2.32 2.17 -1.61; Zr 2.30 1.85 2.01"}, "moving_most_across_the_top": "the guest", "at_the_end": {"neighbours": {"N": {"count": 3, "shortest_Å": 1.95, "mean_Å": 2.01}, "Zr": {"count": 1, "shortest_Å": 3.07, "mean_Å": 3.07}}, "charge_e": 1.25, "volume_Å³": 15.7, "moment_μB": 0.0}, "jump_Å": 2.98, "neighbours_left_behind": 4, "other_atoms_that_moved_over_1_Å": ["Si 1.7"], "band": [[0.0, 0.0], [0.0, 0.09], [0.0, 0.02], [0.1, 0.36], [1.1, 2.06], [1.4, 1.76], [1.4, 1.61], [1.6, 0.73], [1.4, 0.2], [2.0, 0.48], [3.0, 0.2]], "moved_with_spin": false, "rise_in_the_cell's_pressure_from_start_to_top_GPa": -0.37, "estimated_change_at_a_relaxed_volume_eV": {"barrier": 0.02}}, "notes_on_the_results": {"doubts": ["At the end, a host atom lies over 1 Å from its place in the hop of the host's own atom."]}}], "run_times": ["r²SCAN relaxations and elastic bands in our DFT code, for a hop into a vacancy, 4 runs (111 atoms): 23 to 46 s each on one H200.", "searches for lower electronic states, and single points in r²SCAN, PBEsol and RPBE, in our DFT code, 7 runs (111 to 112 atoms): 25 to 129 s each on one H200.", "a search for paths on the learned potential PET-MAD-S 1.6, 4 runs (111 atoms): 611 to 857 s each on 4 vCPUs (AMD EPYC).", "r²SCAN relaxations and elastic bands in our DFT code, for a hop into a vacancy, 4 runs (111 atoms): 41 to 58 s each on one H100.", "searches for lower electronic states, and single points in r²SCAN, PBEsol and RPBE, in our DFT code, 8 runs (111 to 112 atoms): 28 to 108 s each on one H100.", "r²SCAN relaxations in our DFT code, of a guest on the host's site, 4 runs (112 atoms): 135 to 206 s each on 8 vCPUs (AMD EPYC 9755).", "r²SCAN relaxation of an element's crystal in our DFT code, 2 runs (2 atoms): 7 to 12 s each on 8 vCPUs (AMD EPYC).", "PBEsol relaxation of an element's crystal in our DFT code, 2 runs (2 atoms): 6 to 8 s each on 8 vCPUs (AMD EPYC).", "RPBE relaxation of an element's crystal in our DFT code, 2 runs (2 atoms): 7 to 9 s each on 8 vCPUs (AMD EPYC)."]}